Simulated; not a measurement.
{"step": "cyclo[C(O)CCH2CH2CHCCH2CH2]* → cyclo[C(O)CCHCH2CHCCH2CH2]* + H*", "face": "Pt(111)", "about": "Part of a network of reactions for the thermal atomic layer deposition of Pt on itself. The slab was cut from the crystal at rev-vdW-DF2's lattice (a = 3.954 Å), and is 6.8 Å thick, with its lowest 50% of atoms held. In rev-vdW-DF2's tests of this slab with Cl, CO and an adatom, a finer k-mesh than the energies' moved an energy of adsorption by up to 0.02 eV (1.5%), a wider cell (where the site was the same) by 0.03 eV (1.7%), and more held layers by 0.04 eV (2.7%), where the percentages are of those energies' mean size.", "method": "Plane-wave PAW DFT in our DFT code. rev-vdW-DF2 made the structures and vibrations, from starts that learned potentials proposed, and r²SCAN+rVV10, optB88-vdW and RPBE are single points on those structures. optB88-vdW is close kin to rev-vdW-DF2, so their agreement shows little, and RPBE has no dispersion, so it binds large fragments too weakly. A star marks what is adsorbed. Each fragment is alone in its cell on a clean face, where a film that grows is crowded and rough. Energies are electronic, with no zero-point energy unless they say so. The slab is Pt76, with its lowest 38 atoms held, in a cell of 1.29 nm² by 25 Å, with a dipole correction. Its k-mesh is 2×2 shifted for structures and 3×3 shifted for energies, which are extrapolated from a Gaussian smearing of 0.2 eV. Each energy had a search for lower electronic states. rev-vdW-DF2's also tested for a magnet, and the other methods have spin only where it found one. Wavenumbers are with the slab held still, so by the reduced mass the stretch of a bond to one of its atoms is too low, by up to about half where that atom is much the lighter. Reactants and products are each at their lowest found, and apart, from runs that aren't among those timed here. Atoms count as bonded within 1.22 times the sum of their covalent radii plus 0.1 Å, and hollows of different stacking aren't told apart.", "search": "The learned potential PET-MAD began 18 scans and 40 guesses with the bonds half made, and refined the lowest, which it also tried at 24 other places. Another learned potential climbed from 32 copies of the lowest tops. DFT tried 2 of the lowest paths, and a lower one may exist. Moves between sites and conformers are taken to be faster than the step. One calculator jumped between all these structures, which is the likely cause of any warning on its trajectory's energy.", "known_errors": ["Against 15 barriers of small molecules on Ru, Rh, Ir and NiAl, derived from measurements (three are those of functionals that match molecular beams, one of them RPBE), the mean absolute error was 0.41 eV (46% of the mean size) in rev-vdW-DF2, 0.50 (55%) in r²SCAN+rVV10, 0.35 (39%) in optB88-vdW and 0.16 (18%) in RPBE. On average rev-vdW-DF2 put the 7 from the gas 0.56 eV (77%) too low, the 5 splittings on the surface 0.29 eV (31%) too low and the 3 recombinations 0.28 eV (22%) too high. In rev-vdW-DF2, 29 differences between them of over 0.2 eV (0.87 on average) were 58% off, and 86% had the right sign. So rev-vdW-DF2 missed our pass mark (0.2 eV and 25%, with differences under 50% off and 85% right in sign). RPBE met it. Trends between faces are barely tested. No measured case had a halogen, a precursor or a large ligand, or was on Mo or a silicide.", "A random 162 steps were searched again on PET-MAD alone, about three times as hard and from another seed. In rev-vdW-DF2 its top was over 0.1 eV lower (about 14% of a typical barrier) in 24, and that much higher in 11. Only 10 of the lower ones were converged saddles that lead to the products, and those were at most 0.5 eV lower.", "As a test of the program alone, VASP made r²SCAN+rVV10 single points on the same structures for 1099 steps of smaller fragments without spin. Its barriers differed from our DFT code's by a mean 0.004 eV (0.6% of their mean size), and by at most 0.03."], "outcome": "The top is a saddle that was converged on DFT's forces, with a negative curvature along its mode. DFT relaxations from its two sides gave the structures before and after it. Those could stop at 0.05 eV/Å, so either may be a shelf and no true minimum.", "top_above_the_reactants_eV": {"rev-vdW-DF2": 0.46, "r²SCAN+rVV10": 0.42, "optB88-vdW": 0.57, "RPBE": 0.58, "range": "0.16 eV, 32% of their mean size (0.15 eV without RPBE)"}, "reaction_energy_eV": {"rev-vdW-DF2": -0.51, "r²SCAN+rVV10": -0.62, "optB88-vdW": -0.39, "RPBE": -0.36, "range": "0.26 eV, 55% of their mean size (0.23 eV without RPBE)", "signs": "agree"}, "rates": {"about": "By transition-state theory, at kT/h over the highest in free energy of the top and the two sides, with no tunnelling, diffusion or count of equivalent paths. Where two fragments meet, a constant is per site, and is to be multiplied by both coverages. The adsorbate's atoms vibrate harmonically on a rigid slab, with imaginary modes and those under 50 cm⁻¹ raised to that, which understates the entropy of what is loosely bound.", "°C": [200, 300, 400], "forward": {"rev-vdW-DF2_zero_point_change_to_the_top_eV": -0.13, "rev-vdW-DF2_prefactor_over_the_top_at_300_°C_per_s": "6.7e+12", "log10_rate_constant_per_s": {"rev-vdW-DF2": [9.3, 10.0, 10.5], "r²SCAN+rVV10": [9.7, 10.3, 10.7], "optB88-vdW": [8.1, 9.0, 9.6], "RPBE": [8.0, 8.9, 9.5], "range": [1.7, 1.4, 1.2], "range_without_RPBE": [1.6, 1.3, 1.1]}}, "backward": {"rev-vdW-DF2_zero_point_change_to_the_top_eV": 0.03, "rev-vdW-DF2_prefactor_over_the_top_at_300_°C_per_s": "1.0e+13", "log10_rate_constant_per_s": {"rev-vdW-DF2": [2.4, 4.3, 5.6], "r²SCAN+rVV10": [1.6, 3.6, 5.0], "optB88-vdW": [2.5, 4.4, 5.7], "RPBE": [2.7, 4.5, 5.8], "range": [1.1, 0.9, 0.8], "range_without_RPBE": [0.9, 0.8, 0.7]}}}, "in_rev-vdW-DF2": {"apart": {"cyclo[C(O)CCH2CH2CHCCH2CH2]*": "O to 1 Pt; C to 2 Pt (×2); C to 1 Pt", "H*": "H to 3 Pt", "cyclo[C(O)CCHCH2CHCCH2CH2]*": "O to 1 Pt; C to 2 Pt (×2); C to 1 Pt (×2)"}, "along_the_path": {"before": {"eV_against_the_top_on_the_structures_mesh": -0.45, "parting_C4–H6_Å": 1.12, "bonded": "O to 1 Pt; C to 2 Pt (×2); C to 1 Pt"}, "top": {"eV_against_the_top_on_the_structures_mesh": 0.0, "parting_C4–H6_Å": 1.52, "bonded": "O to 1 Pt; C to 2 Pt (×2); C to 1 Pt (×2); H to 1 Pt"}, "after": {"eV_against_the_top_on_the_structures_mesh": -0.84, "parting_C4–H6_Å": 3.27, "bonded": "O to 1 Pt; C to 2 Pt (×2); C to 1 Pt (×2); H to 2 Pt"}}, "at_the_top": {"bonds_to_the_slab_Å": {"O1–Pt(s)": [2.13], "C3–Pt(s)": [2.05, 2.13], "C4–Pt(s)": [2.28], "H6–Pt(s)": [1.61], "C10–Pt(s)": [2.08], "C12–Pt(s)": [2.04, 2.13]}, "own_bonds_Å": {"O1–C2": 1.27, "C2–C3": 1.47, "C3–C4": 1.51, "C4–C7": 1.54, "C7–C10": 1.53, "C10–C12": 1.49, "C12–C13": 1.53, "C2–C16": 1.51, "C13–C16": 1.56}, "bader_charge_e": -0.16, "bader_charges_e": {"O1": -1.03, "C2": 0.79, "C3": -0.15, "C4": -0.06, "C7": 0.05, "C10": -0.04, "C12": -0.12, "C13": 0.05, "C16": 0.03}, "work_function_eV": {"clean": 5.95, "with_it": 4.61}, "d_band_centre_of_the_bonded_atoms_when_clean_eV": -2.18, "largest_move_of_a_slab_atom_Å": 0.21, "wavenumbers_cm-1": "798i 147 154 193 213 233 241 304 331 372 394 419 444 471 528 565 596 623 679 727 777 799 856 860 907 940 948 997 1001 1055 1083 1108 1118 1155 1162 1191 1218 1251 1263 1284 1315 1392 1401 1406 1447 2028 2887 2899 2902 2922 2943 2959 2985 3037", "structure_Å": "O1 0.00 0.00 2.11; C2 -0.97 0.77 2.40; C3 -1.33 1.97 1.62; C4 -2.27 3.01 2.17; H5 -1.72 3.63 2.90; H6 -2.35 4.39 1.55; C7 -3.65 2.66 2.73; H8 -3.55 2.37 3.80; H9 -4.26 3.58 2.74; C10 -4.44 1.57 2.00; H11 -5.39 1.37 2.53; C12 -3.72 0.30 1.69; C13 -3.09 -0.48 2.84; H14 -2.72 -1.45 2.47; H15 -3.86 -0.68 3.61; C16 -1.88 0.27 3.50; H17 -1.31 -0.45 4.10; H18 -2.21 1.08 4.16; Pt(s) 0.31 -0.21 0.01; Pt(s) -2.36 0.83 0.14; Pt(s) -0.08 2.60 0.12; Pt(s) -2.67 3.82 0.07; Pt(s) -4.97 2.11 0.06; Pt(s) -4.61 -0.75 0.19"}}, "run_times": ["a search for a fragment's poses with the learned potential PET-MAD (94 atoms): 823 s on 16 vCPUs (AMD EPYC).", "a search for a step's saddles with the learned potential PET-MAD (94 atoms): 732 s on 16 vCPUs (Intel Xeon).", "rev-vdW-DF2 search for a saddle and its ends in our DFT code, with the learned potential PET-MAD choosing the steps (94 atoms): 1,060 s on 16 vCPUs (AMD EPYC).", "rev-vdW-DF2 relaxation of a slab in our DFT code (76 atoms): 85 s on 16 vCPUs (Intel Xeon).", "rev-vdW-DF2 single point on a slab in our DFT code, with a search for lower electronic states, 3 runs (76 to 94 atoms): 26 to 1,540 s each on 16 vCPUs (AMD EPYC, Intel Xeon).", "r²SCAN+rVV10 single point on a slab in our DFT code, with a search for lower electronic states, 2 runs (76 to 94 atoms): 201 to 290 s each on 16 vCPUs (AMD EPYC).", "optB88-vdW single point on a slab in our DFT code, with a search for lower electronic states, 2 runs (76 to 94 atoms): 84 to 106 s each on 16 vCPUs (AMD EPYC).", "RPBE single point on a slab in our DFT code, with a search for lower electronic states, 2 runs (76 to 94 atoms): 88 to 203 s each on 16 vCPUs (Intel Xeon).", "searches for saddles and their ends with a learned potential, and not DFT (94 atoms): 24 s on one shared H100.", "rev-vdW-DF2 force constants of an adsorbate by finite differences in our DFT code, 3 runs (94 atoms): 877 to 2,976 s each on 16 vCPUs (AMD EPYC, Intel Xeon)."]}